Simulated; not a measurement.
{"formula": "TlNpSnBr6", "space_group": "P-31c", "property": "magnetic ground state among collinear orders", "method": {"name": "r²SCAN+rVV10", "program": "dft", "known_error": "On compounds of Ce, Yb and the actinides in our tests, it told rightly whether a magnet has a net moment or is an antiferromagnet in 29 of 41, and gave moments to 30 of 43 that have no magnetic order."}, "notes": ["The moments are spins alone, and a site's is that within a sphere whose radius is about 0.4 of its atom's shortest bond.", "The values with spin–orbit coupling rest on a further run, with no atom moved and the spins started along c. All the others leave it out. A small change in an actinide's spin doesn't show that the coupling matters little.", "A partly filled 5f shell has several states in r²SCAN, and a calculation can end in one that is up to 0.1 eV per atom above the lowest, with another gap and another ranking of the magnetic orders.", "The moments on neptunium are the spins alone, without the orbital moment, which opposes the spin and is usually as large or larger. The real moments on neptunium, and their order, may be quite different, or they may vanish.", "r²SCAN puts the filled 5f levels of neptunium too high and the empty ones too low, so the real gap may be much wider than r²SCAN's, as it was by 1.5 to 2 eV in our tests of three dioxides."], "caution": "Some of these results are doubtful; see the notes after them.", "structure": {"cell": {"a": 7.564, "c": 13.632}, "sites": [["Tl", "2b", 0, 0, 0], ["Np", "2c", "1/3", "2/3", 0.25], ["Sn", "2d", "2/3", "1/3", 0.25], ["Br", "12i", 0.0074, 0.3716, 0.1265]], "relaxed_in": "r²SCAN+rVV10", "starting_structure": "a calculated one from the Alexandria database"}, "values": {"magnetic_order": "ferromagnetic", "kind_of_order_is_decided_in_this_method": false, "net_moment_μB_per_formula_unit": 4.0, "magnetisation_T": 0.14, "site_moments_μB": {"Np": 3.76}, "with_spin_orbit": {"sizes_of_spin_moments_μB": {"Np": 3.63}, "net_spin_moment_μB_per_formula_unit": 3.88}, "without_it_on_the_same_k_points": {"sizes_of_spin_moments_μB": {"Np": 3.76}, "net_spin_moment_μB_per_formula_unit": 4.0}, "list_of_orders": [{"order": "parallel spins", "energy_meV_per_magnetic_atom": 0}, {"order": "spins opposed in 2/3 of the Np–Np pairs at 7.56 Å and 2/3 at 8.09 Å", "energy_meV_per_magnetic_atom": 0.1}, {"order": "spins opposed in none of the Np–Np pairs at 7.56 Å and half at 8.09 Å", "energy_meV_per_magnetic_atom": 0.1}, {"order": "spins opposed in 2/3 of the Np–Np pairs at 7.56 Å and 1/3 at 8.09 Å", "energy_meV_per_magnetic_atom": 0.1}]}, "ground_state": {"method": "r²SCAN+rVV10", "program": "dft", "energy_above_hull_meV_per_atom": 74}, "notes_on_the_results": {"notes": ["By their coarse meshes of k-points, the list's energies can be several meV off.", "The magnetic order is undecided, since the lowest states are too close to rank with confidence. One of them has opposed spins and no net moment, and the values are for another. The spins lie 7.6 Å or more apart and hardly couple, so they would be paramagnetic at all but the lowest temperatures.", "This is the lowest state found from six collinear starts. The list's distances and energies, per Np, are from rougher runs with fewer k-points, on the structure relaxed from parallel spins. The list leaves out further states, from +0.1 up."]}}